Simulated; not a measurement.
{"formula": "Cu3PSe3S", "space_group": "Cm", "property": "point defect", "of": {"defect": "interstitial H"}, "method": {"name": "DD-RSH-CAM supercell at one k-point, with the atoms held where r²SCAN left them after a search in PBEsol, and corrected for its size", "program": "VASP 6.6.1, with our DFT code for the band gap and the permittivities, our DFT code for the step to the valence-band top, and pydefect 0.10.1 for the correction", "known_error": "Hydrogen's levels were 0.13 eV from measured ones on average in eight semiconductors. Any check of this hybrid's levels against measurement, here or in the notes, used r²SCAN's step from the supercell's highest filled level to the valence-band top. None was repeated with the hybrid's own step, which is used here. That step is calculated in our DFT code, and is taken to be the same in VASP."}, "notes": ["Those differ slightly, which adds to the error of any difference between the runs, and can by itself fail a check.", "Only its likeliest places were calculated, so a lower one may have been missed. Only the nearest neighbours are listed, so longer bonds may be left out.", "The remaining notes are on the crystal's structure and ground state.", "r²SCAN puts Cu's and Ag's filled d levels too high, so such a compound's gap is typically 0.6 to 1.1 eV too narrow, and can close."], "caution": "Some of these results are doubtful; see the notes after them.", "structure": {"cell": {"a": 7.631, "b": 7.695, "c": 6.525, "beta": 125.21}, "sites": [["Cu", "2a", 0, 0, 0], ["Cu", "4b", 0.0215, 0.2646, 0.5257], ["P", "2a", 0.5215, 0, 0.0083], ["Se", "2a", 0.1551, 0, 0.7593], ["Se", "4b", 0.1388, 0.2603, 0.2568], ["S", "2a", 0.6315, 0, 0.7748]], "relaxed_in": "r²SCAN", "starting_structure": "a calculated one from the Open Quantum Materials Database"}, "values": {"host_band_gap_eV": 1.3, "stable_charges": [1, -1], "transition_levels": [{"charges": "+1/-1", "above_valence_band_eV": 0.71, "below_conduction_band_eV": 0.6}]}, "ground_state": {"method": "r²SCAN", "program": "our DFT code", "energy_above_hull_meV_per_atom": 11, "magnetic_order": "none"}, "notes_on_the_results": {"notes": ["Charges from +1 to −1 were calculated, in a supercell of 48 atoms whose images lie 10.1 Å apart. There, at one mean-value k-point, away from Γ, VASP relaxed twelve defect structures with PBEsol, and then, with r²SCAN, the best at each charge that the defect held. A relaxation stops, often at its first step in the second functional, once it is predicted to gain under 4 meV more in the first or 8 meV in the second, and that gain is counted. One that runs out of steps may have up to 50 meV left. The size correction (after Kumagai and Oba) uses a static permittivity of 12.4 to 13.0 by axis, from our DFT code's perturbation theory with r²SCAN. That functional gives this crystal a direct gap of only 0.52 eV, so the permittivity is a rough one, from a coarse k-mesh that avoids the points of high symmetry.", "VASP then ran DD-RSH-CAM on three of the defect's structures and on the perfect cell, with the atoms held. Those are the states that were stable in r²SCAN or might become so, and the hybrid hasn't tested any other charge. The valence-band top is the perfect cell's highest level, moved by DD-RSH-CAM's own step from its k-point to the true top, and the gap of 1.3 eV is DD-RSH-CAM's by our DFT code. The step from the perfect cell's highest filled level to the valence-band top is 0.27 eV, by two DD-RSH-CAM runs in our DFT code on r²SCAN's structures: the perfect supercell at its one k-point, and the crystal's own cell on a k-mesh. Having only one k-point shifts that level, usually downwards through the exact exchange, and counting the step from it cancels that error. DD-RSH-CAM's share of exact exchange falls from 100% at short range to 8% at long range, which is the inverse of the crystal's electronic permittivity, and is half way between at 0.4 Å. In our tests DD-RSH-CAM gives Cu₂O its measured gap, but makes those of CuCl, CuBr and CuI 0.5 to 0.8 eV too wide.", "As the Fermi level rises through the gap, the defect's charge goes from +1 to −1. (+1/−1) lies 0.71 eV above the valence-band top and 0.60 eV below the conduction-band bottom. It takes more than one electron at once (negative U), and there the charge 0 lies 0.47 eV higher.", "Counting from the valence-band top, the study from r²SCAN's energies, in HSE06's gap of 1.1 eV, has (+1/−1) at 0.51 eV. That puts (+1/−1) 0.62 eV below HSE06's conduction-band bottom.", "At a charge of +1, it has 1 Se at 1.56 Å and 1 Cu at 1.85 Å, and one Cu atom has moved 0.7 Å away from it. At a charge of −1, it has 1 P at 1.43 Å.", "The remaining notes are on the crystal's structure and ground state.", "The crystal lies 11 meV per atom above another structure of this formula, one from our own calculations in space group Pmn2_1."]}, "run_times": {"this_property": ["Our DFT code, r²SCAN DFPT permittivity and Born charges with their ground state (8 atoms, 245 k-points, further k-points of its own for the field's response): 1.8 min on 16 vCPUs (AMD EPYC).", "Our DFT code, RPA@r²SCAN dielectric matrix at one q-point with its ground state (8 atoms, 4 k-points, 653 empty bands, 150 eV screening cutoff): 22 s on 16 vCPUs (AMD EPYC).", "Our DFT code, DD-RSH-CAM single point (8 atoms, 100 k-points): 92 s on 16 vCPUs (AMD EPYC).", "Our DFT code, DD-RSH-CAM's screened stand-in single point with band energies (8 atoms, 100 k-points, bands at 3 k-points): 2.0 min on 16 vCPUs (AMD EPYC).", "Our DFT code, r²SCAN single point (8 atoms, 60 k-points): 7 s on 4 vCPUs (Intel Xeon 6975P-C).", "Our DFT code, HSE06 single point with band energies (8 atoms, 100 k-points, bands at 3 k-points): 86 s on 16 vCPUs (AMD EPYC).", "Our DFT code, r²SCAN single point with band energies (8 atoms, 128 k-points, bands at 4 k-points): 14 s on 4 vCPUs (AMD EPYC).", "Our DFT code, r²SCAN DFPT permittivity and Born charges with their ground state (8 atoms, 60 k-points): 2.8 min on 16 vCPUs (AMD EPYC).", "Our DFT code, r²SCAN DFPT Γ-point phonons with their ground state (8 atoms, 60 k-points): 11 min on 16 vCPUs (AMD EPYC).", "pydefect, finite-size charge corrections, 14 runs: 2 to 3 s each on 4 vCPUs (AMD EPYC), summing to 36 s.", "Our DFT code, DD-RSH-CAM single point of the perfect supercell for the step to the valence-band top (48 atoms, 1 k-point): 64 s on 16 vCPUs (Intel Xeon).", "Our DFT code, DD-RSH-CAM single point with band edges for the step to the valence-band top (8 atoms, 125 k-points): 84 s on 16 vCPUs (Intel Xeon).", "Its runs, timed or not, include those on the perfect crystal, and the semilocal search for the defect's structures."]}}